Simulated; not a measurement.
{"formula": "BiVO4", "space_group": "Pbcn", "property": "point defect", "of": {"defect": "Pm on Bi's site"}, "method": {"name": "HSE06 supercell at one k-point, with the atoms held where r²SCAN left them after a search in PBEsol, and corrected for its size, with the 4f electrons of Pm held in the core, as many as Pm³⁺ has", "program": "VASP 6.6.1, with our DFT code for the band gap and the permittivities, and pydefect 0.10.1 for the correction", "known_error": "This sort of defect wasn't checked systematically, but donors' levels deeper than 0.1 eV were 0.3 eV from measured ones on average, and anion vacancies' 0.5 eV; any level at which the 4f shell of Pm gains or loses an electron is missing, and so is any charge that needs one."}, "notes": ["An electron that might trap itself beside it wasn't sought. This Pm has no valence electron left to give once the defect's charge is 0, so at +2 the further holes are on the host's atoms. Only the nearest neighbours are listed, so longer bonds may be left out.", "In such a compound of Bi and V, HSE06's gap may be too wide as well as too narrow, and the levels' depths err with it.", "The remaining notes are on the crystal's structure and ground state.", "A real form can lie above another if it is made at high pressure or temperature. DFT can also misrank two forms, as r²SCAN puts rutile above anatase, and hcp Co above bcc.", "With spin–orbit coupling a gap in r²SCAN is usually too narrow, so it needn't be nearer the real one than the gap without."], "caution": "Some of these results are doubtful; see the notes after them.", "values": {"host_band_gap_eV": 3.73, "stable_charges": null, "transition_levels": [{"charges": "+2/+1", "above_valence_band_eV": null, "below_conduction_band_eV": null}, {"charges": "+1/0", "above_valence_band_eV": null, "below_conduction_band_eV": null}]}, "structure": {"cell": {"a": 5.023, "b": 11.979, "c": 5.307}, "sites": [["Bi", "4c", 0, 0.1148, 0.25], ["V", "4c", 0, 0.3935, 0.25], ["O", "8d", 0.1467, 0.3076, 0.0436], ["O", "8d", 0.2442, 0.0343, 0.9154]], "relaxed_in": "r²SCAN", "starting_structure": "a measured one from the Crystallography Open Database"}, "ground_state": {"method": "r²SCAN", "program": "our DFT code", "energy_above_hull_meV_per_atom": 8, "magnetic_order": "none"}, "notes_on_the_results": {"notes": ["Charges from +2 to −2 were calculated, in a supercell of 96 atoms whose images lie 10.6 Å apart. There, at one mean-value k-point, away from Γ, VASP relaxed 17 defect structures with PBEsol, and then, with r²SCAN, the best at each charge that the defect held. A relaxation stops, often at its first step in the second functional, once it is predicted to gain under 4 meV more in the first or 8 meV in the second, and that gain is counted. One that runs out of steps may have up to 50 meV left. The size correction (after Kumagai and Oba) uses a static permittivity taken as 34 to 189 by axis. In our DFT code's perturbation theory with r²SCAN a polar vibration is too near zero in frequency to fix the permittivity, and that vibration is taken as real and very soft.", "VASP then ran HSE06 on three of the defect's structures and on the perfect cell, with the atoms held. Those are the states that were stable in r²SCAN or might become so, and the hybrid hasn't tested any other charge. The valence-band top is the perfect cell's highest level, moved by r²SCAN's step from its k-point to the true top, and the gap of 3.7 eV is HSE06's by our DFT code. These values leave out spin–orbit coupling, which narrows the ground state's gap by 0.16 eV.", "The study in r²SCAN has these doubts. A hole traps itself beside it by 0.21 eV, and in the perfect crystal by 0.15 eV, so the defect hardly binds it, and the energy and levels at a charge of +1 aren't counted. The hybrid ran only on its structures, so a level beside a charge of +1 isn't settled here either.", "As the Fermi level rises through the gap, the defect's charge seems to go from +2 to +1, then 0. (+2/+1) isn't settled, and came out 0.03 eV above the valence-band top and 3.70 eV below the conduction-band bottom. (+1/0) isn't settled, and came out 0.03 eV above the valence-band top and 3.70 eV below the conduction-band bottom. No negative state was found to be stable in the gap.", "Counting from the valence-band top, the study from r²SCAN's energies, in the same gap, has (+1/0) at 0.21 eV. That study's energy at a charge of +1 isn't plain r²SCAN's, whose self-interaction tends to spread a carrier. The trapped hole's energy is taken from its orbital, as calculated in the same structure without that carrier. Not all of that study's levels are settled.", "At a charge of 0, it has 8 O at 2.39 to 2.52 Å, where Bi had 8 O at 2.34 to 2.66 Å. At a charge of +1, with one unpaired electron and 52% of the atoms' spin on one O, it has 8 O at 2.41 to 2.56 Å, where Bi had 8 O at 2.34 to 2.66 Å. At a charge of +2, it has 8 O at 2.33 to 2.54 Å, where Bi had 8 O at 2.34 to 2.66 Å, and lies 0.4 Å off the site, and 2 O atoms have moved 1.2 to 1.4 Å off their sites, and two O have formed a bond of 1.46 Å.", "At a charge of +2, HSE06 leaves a force of 1.3 eV/Å, net of any in the perfect cell, on an atom, so that state might gain up to some tenths of an eV by relaxing.", "The 4f electrons of Pm are held in the core, so any band edge, level or trapping that they would bring is left out. That near the valence-band top, and at so high a charge, (+2/+1) may not lie in the gap at all, given the error of the correction for the cell's size.", "The remaining notes are on the crystal's structure and ground state.", "The crystal lies 8 meV per atom above another structure of this formula, one from the Materials Project in space group I4_1/a.", "Without spin–orbit coupling, a wide gap in r²SCAN of an oxide of Bi is typically within about 10% of the measured edge of absorption."]}, "run_times": {"this_property": ["Our DFT code, r²SCAN single point (24 atoms, 32 k-points): 13 s on 4 vCPUs (Intel Xeon 6975P-C).", "Our DFT code, HSE06 single point with band energies (24 atoms, 36 k-points, bands at 6 k-points): 3.5 min on 16 vCPUs (AMD EPYC).", "Our DFT code, r²SCAN single point with band energies (24 atoms, 64 k-points, bands at 4 k-points): 14 s on 4 vCPUs (AMD EPYC 9R45).", "Our DFT code, r²SCAN DFPT Γ-point phonons, permittivity and Born charges with their ground state (24 atoms, 48 k-points, further k-points of its own for the field's response): 6.5 min on 16 vCPUs (Intel Xeon).", "Our DFT code, r²SCAN DFPT Γ-point phonons with their ground state (24 atoms, 192 k-points): 4.4 min on 16 vCPUs (Intel Xeon).", "pydefect, finite-size charge corrections, 24 runs: 2 to 9 s each on 4 vCPUs, summing to 85 s.", "Its runs, timed or not, include those on the perfect crystal, and the semilocal search for the defect's structures."]}}